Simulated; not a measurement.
{"formula": "CsTl2MoCl6", "space_group": "P2_1/c", "property": "orbital make-up of the electronic states", "method": {"name": "r²SCAN+U+rVV10 (U = 2.7 eV on Mo), with Löwdin's projections of the states", "program": "our DFT code", "known_error": "In our tests on eleven compounds of Cr to Ni, VASP's U, which acts on other orbitals than our DFT code's, gave the d states 1 to 9 points more of the valence edge, in one made the lowest empty state another band's, and moved the d states' centre up by up to 0.4 eV and the anion's p down by up to 0.6 in the five where those were compared, while another choice of orbitals often changes a share by 10 to 60% of itself."}, "notes": ["Our DFT code projects the states on free atoms' orbitals, made orthogonal by Löwdin's method, and our own script averages over energy, so counts and shares are approximate.", "A shell's centre is the mean energy of the middle 80% of its filled states, over all its element's atoms, and its marks are the means around their 10% and 90% points. Its count includes its share of the bonds, so a formally empty shell has one too.", "Energies are from the valence-band top, and states are counted down to −17 eV. A shell may have gaps between its marks, so its centre is a mean and needn't be a level. Weight in a distant band can pull a mark far out, and the centre too.", "The U lowers the filled states of the shell that it acts on and raises the empty ones, so these figures depend on its size.", "The shares of the highest filled and the lowest empty state are means over any states that are degenerate with them. Those within 0.3 eV can differ, since a flatter band nearby can outweigh that state.", "The rest of the states lies in shells that aren't named, such as most elements' outer s, or in no orbital, as between the atoms. Most metals' empty p shells aren't projected on, so their neighbours' counts and shares take in part of that weight.", "The empty d shell of Cs isn't projected on, so the other atoms' shares take in part of that weight.", "These states are calculated without spin–orbit coupling, which would split Cs 5p and Tl 6p.", "The remaining notes are on the crystal's structure and ground state.", "r²SCAN+U+rVV10 can choose the wrong magnetic order, or give one to a crystal that really has none."], "caution": "The crystal's structure or ground state is in some doubt; see the notes after the results.", "structure": {"cell": {"a": 7.049, "b": 8.542, "c": 11.782, "beta": 120.51}, "sites": [["Cs", "2a", 0, 0, 0], ["Tl", "4e", 0.2073, 0.0656, 0.742], ["Mo", "2d", 0.5, 0, 0.5], ["Cl", "4e", 0.1745, 0.1447, 0.4722], ["Cl", "4e", 0.2608, 0.7291, 0.8867], ["Cl", "4e", 0.4422, 0.1079, 0.29]], "relaxed_in": "r²SCAN+U+rVV10 (U = 2.7 eV on Mo)", "starting_structure": "a calculated one from the Alexandria database"}, "values": {"filled_shells": {"Cs 5p": {"electrons_per_atom": 6.0, "centre_eV": -7.5, "lower_mark_eV": -7.6, "upper_mark_eV": -7.1}, "Tl 6s": {"electrons_per_atom": 1.9, "centre_eV": -3.63, "lower_mark_eV": -5.2, "upper_mark_eV": -0.9}, "Tl 6p": {"electrons_per_atom": 0.8, "centre_eV": null, "lower_mark_eV": null, "upper_mark_eV": -1.3}, "Mo 4d": {"electrons_per_atom": 4.5, "centre_eV": -2.88, "lower_mark_eV": null, "upper_mark_eV": -0.5}, "Cl 3p": {"electrons_per_atom": 5.5, "centre_eV": -2.57, "lower_mark_eV": -4.2, "upper_mark_eV": -1.3}}, "shares_within_0.3_eV_of_the_valence_band_top_percent": {"Cl 3p": 51, "Mo 4d": 28, "Tl 6s": 15, "Tl 6p": 3, "the rest": 2}, "shares_within_0.3_eV_of_the_conduction_band_bottom_percent": {"Mo 4d": 50, "Cl 3p": 20, "Tl 6p": 17, "Tl 6s": 1, "the rest": 12}, "shares_of_the_highest_filled_state_percent": {"Cl 3p": 53, "Mo 4d": 26, "Tl 6s": 18, "Tl 6p": 2, "the rest": 2}, "shares_of_the_lowest_empty_state_percent": {"Mo 4d": 45, "Tl 6p": 28, "Cl 3p": 13, "the rest": 14}, "other_spins_edge_below_the_valence_band_top_eV": 0.65, "other_spins_edge_above_the_conduction_band_bottom_eV": 0.26, "top_and_bottom_have_opposite_spins": false}, "ground_state": {"method": "r²SCAN+U+rVV10", "program": "our DFT code", "energy_above_hull_meV_per_atom": 31, "magnetic_order": "ferromagnetic", "kind_of_order_is_decided_in_this_method": false}, "notes_on_the_results": {"notes": ["Part of Tl 6p lies far down, among the s bands, which pull its lower mark down to −14.9 eV, and can pull its centre too, which comes out at −5.15 eV, so neither is given as a value.", "Part of Mo 4d lies far down, among the s bands, which pull its lower mark down to −6.5 eV, so that isn't given as a value.", "The highest energy at which Cs 5p holds most of the states is −7.43 eV, and the next band begins 1.85 eV above that.", "The remaining notes are on the crystal's structure and ground state.", "The magnetic order is undecided, since the lowest states are too close to rank with confidence. The spins lie 7.0 Å or more apart and hardly couple, so they would be paramagnetic at all but the lowest temperatures.", "The gap depends on the order: in r²SCAN+U+rVV10 and on the same k-points, another state, with opposed spins and no net moment, has a gap that is 0.25 eV wider.", "The gap in r²SCAN+U+rVV10 may be too narrow, but a U on Mo or W can also open a gap in a crystal that is really a metal."]}, "run_times": {"this_property": ["Our DFT code, r²SCAN+U+rVV10 single point with density of states (20 atoms, 36 k-points, 336-point k-mesh for the density of states, spin-polarised): 2.8 min on 16 vCPUs (Intel Xeon)."]}}